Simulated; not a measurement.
{"formula": "Rh2Sn", "space_group": "Pnma", "property": "vacancy", "of": {"defect": "Sn vacancy", "ends_as": "Rh on Sn's site, 5.0 Å from a vacancy of Rh", "charge": 0}, "method": {"name": "r²SCAN supercell, relaxed in a fixed cell", "program": "dft", "known_error": "In 25 pure metals the vacancy's energy was 0.3 eV from the measured one on average and up to 1.1 eV off; no alloy or metallic compound was checked, and of magnetic compounds only two oxides, whose O vacancies were 0.3 and 0.9 eV too high."}, "notes": ["It is in a ferromagnetic supercell of 48 atoms that repeats every 9.8 Å.", "In the compound the chemical potential of Sn is at most its element's, and wherever it is lower, the vacancy costs less by as much.", "The values leave out spin–orbit coupling."], "caution": "The crystal's structure or ground state is in some doubt; see the notes after the results.", "values": {"formation_energy_with_its_atom_put_in_its_element_eV": 2.78, "the_same_with_no_atom_moved_eV": 3.83, "element_as": "grey Sn (space group Fd-3m)", "change_of_net_moment_muB": null}, "structure": {"cell": {"a": 5.544, "b": 4.235, "c": 8.04}, "sites": [["Rh", "4c", 0.0463, 0.25, 0.2245], ["Rh", "4c", 0.1689, 0.25, 0.5694], ["Sn", "4c", 0.1907, 0.25, 0.8988]], "relaxed_in": "r²SCAN", "starting_structure": "a measured one from the Crystallography Open Database"}, "ground_state": {"method": "r²SCAN", "program": "dft", "energy_above_hull_meV_per_atom": 0, "magnetic_order": "ferromagnetic", "kind_of_order_is_decided_in_this_method": false}, "notes_on_the_results": {"notes": ["Relaxing moves the nearest atoms: 10 Rh by between 0.14 Å inwards and 0.01 Å outwards. One Rh atom moves into the empty site and leaves its own, so the defect is an antisite, 5.0 Å from a vacancy of Rh. The distances that shorten by 0.4 Å or more, to under 3.6 Å, are 1 Rh–Rh from 5.84 to 2.61 Å, 1 Rh–Rh from 4.24 to 2.62 Å, 1 Rh–Rh from 6.67 to 2.63 Å, 1 Rh–Rh from 4.63 to 2.64 Å, 1 Rh–Rh from 7.57 to 2.64 Å, 1 Rh–Rh from 6.79 to 2.72 Å and 5 more, which may include new bonds.", "It changes the crystal's net moment by −3.84 μB. The supercell loses most of its net moment, so a lone defect's effect on the moment may be very different. The defect is counted from a perfect supercell that has only 3.8 μB at these runs' smearing and k-points, against 5.2 at the crystal's own, so its moment is unsure.", "A learned potential (PET-OMat) gave DFT its first guess, and found no other low minimum by pushing the atoms around this vacancy. The potential also relaxed nearby atoms of other elements into the empty site. Only its lowest result was a further starting structure for DFT, with one Rh moved in from 5.0 Å away, though the nearest Rh lies at 2.6 Å. That led to the lowest form. A form with the site still empty could persist behind a barrier, which wasn't calculated. Such a search can miss a still lower form. Also relaxed: the same site from its first guess, 0.57 eV higher (its largest move is Rh's 0.62 Å and its shortest new contact is Rh–Rh at 3.23 Å).", "The remaining notes are on the crystal's structure and ground state.", "The magnetic order is undecided, since the lowest states are too close to rank with confidence. DFT often gives a metal weak moments that the real one lacks, so this one's may not be real."]}, "run_times": {"this_property": ["The learned potential PET-OMat, relaxations of a supercell with a vacancy (47 atoms, 1 defect position): 29 s on 16 vCPUs (AMD EPYC).", "r²SCAN relaxation in a fixed cell, 7 runs (3×3×3 k-mesh, spin-polarised): from 1.8 min (47 atoms, 4 steps) to 23 min (47 atoms, 5 steps) on 16 vCPUs, summing to 48 min.", "r²SCAN single point, 4 runs: from 23 s (12 atoms, 864 k-points, spin-polarised) to 16 min (47 atoms, 6×6×6 k-mesh) on 16 vCPUs, summing to 20 min.", "r²SCAN single point (12 atoms, 108 k-points, spin-polarised): 20 s on 4 vCPUs (AMD EPYC).", "Together these used 18 vCPU-hours.", "Its runs, timed or not, include those on the perfect crystal, but not any shared ones behind its element's energy.", "Besides those, the learned potential PET-OMat, relaxations with an atom of another element moved into the empty site: 5 min on 16 vCPUs (AMD EPYC), for 64 vacancies at once."]}}